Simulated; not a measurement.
{"formula": "WHCl6", "space_group": "P-1", "property": "relaxed structure and formation energy", "method": {"name": "r²SCAN+U+rVV10 (U = 3 eV on W)", "program": "dft", "known_error": "On molecular and organic crystals with hydrogen in our tests, none with a Hubbard U, it put 14 formation energies 0.1 eV per atom below their measured enthalpies, and made volumes 5% too small, on average. Its competing phases and elements may have used any of our builds. Put on one zero, their energies agreed within 0.13 meV per atom in nine of ten, but about one magnetic run in fifty ended in another state."}, "notes": ["DFT took every step of the relaxation. No distortion of lower symmetry was looked for, except any that an order of spins or orbitals brings, so the crystal may be unstable against one.", "The values with spin–orbit coupling rest on a further run, with no atom moved and the spins started along c. All the others leave it out.", "The hull is built from a list of measured and predicted phases of these elements, in the same method. Most of those were relaxed by a learned potential and then loosely by DFT, which in a few left the potential's cell as it was.", "The energies of the metals with a U, and of O₂, F₂ and Cl₂, each have a shift that is fitted to measured formation enthalpies.", "A label such as Cl1 counts that element's sites, in the structure's order.", "The formation energy is relative to W's fitted energy, H₂ molecules and Cl₂'s fitted energy.", "Our list of phases has no other structure of this formula, so none was compared.", "Its gap is called direct or indirect in the zone of the magnetic cell, which is twice as large as the crystal's primitive cell and folds its bands.", "The formation energy isn't corrected for spin–orbit coupling.", "The magnetic orders were compared without spin–orbit coupling, which is strong on W, and can change which is lowest.", "r²SCAN+U+rVV10 can choose the wrong magnetic order, or give one to a crystal that really has none.", "A U can give moments to a compound with one d electron that really has none, as it does the metal SrVO₃, and VO₂, whose ions really pair."], "caution": "Some of these results are doubtful; see the notes after them.", "values": {"formation_energy_eV_per_atom": -0.829, "energy_above_hull_meV_per_atom": 33, "band_gap_eV": 1.26, "gap_is_direct": false, "least_direct_gap_eV": 1.4, "density_g_per_cm3": 3.62, "volume_Å3_per_atom": 22.79, "magnetic_order": "antiferromagnetic", "kind_of_order_is_decided_in_this_method": true, "net_moment_μB_per_formula_unit": 0.0, "band_gap_with_spin_orbit_eV": 1.23, "dimensions_of_bonding": 1, "is_polar": false, "nearest_neighbours_Å": {"H–Cl": 1.56, "W–Cl": 2.28}, "neighbours": {"W": "6 Cl (2 at 2.28, 2 at 2.32 and 2 at 2.43 Å) [WCl₆ octahedron]", "H": "2 Cl at 1.56 Å (180° apart)", "Cl1": "1 W at 2.32 Å", "Cl2": "1 W at 2.28 Å", "Cl3": "1 H at 1.56 Å and 1 W at 2.43 Å"}, "lowest_mixture_of_other_formulas": [{"formula": "WCl5", "space_group": "P-1", "share_of_atoms": 0.75, "formation_energy_eV_per_atom": -0.957, "structure_is_by_analogy": true}, {"formula": "HCl", "space_group": "Cmc2_1", "share_of_atoms": 0.25, "formation_energy_eV_per_atom": -0.576, "structure_is_from": "the Materials Project"}], "energy_above_that_mixture_meV_per_atom": 33}, "structure": {"cell": {"a": 6.424, "b": 6.111, "c": 6.231, "alpha": 60.74, "beta": 62.11, "gamma": 64.76}, "sites": [["W", "1a", 0, 0, 0], ["H", "1d", 0.5, 0, 0], ["Cl", "2i", 0.2367, 0.2434, 0.609], ["Cl", "2i", 0.2355, 0.6297, 0.9128], ["Cl", "2i", 0.2615, 0.9297, 0.2219]], "relaxed_in": "r²SCAN+U+rVV10 (U = 3 eV on W)", "before_relaxation": {"source": "a calculated one from the Alexandria database", "space_group": "P-1", "cell": {"a": 6.431, "b": 6.579, "c": 6.796, "alpha": 65.07, "beta": 65.87, "gamma": 70.38}, "sites": [["W", "1a", 0, 0, 0], ["H", "1d", 0.5, 0, 0], ["Cl", "2i", 0.1943, 0.2511, 0.6664], ["Cl", "2i", 0.2468, 0.6951, 0.886], ["Cl", "2i", 0.2591, 0.9802, 0.1909]]}}, "notes_on_the_results": {"notes": ["The strongest bonds, judged by their lengths, form chains, and the shortest contact between those is H–Cl at 3.35 Å. Between atoms other than H it is Cl–Cl at 3.48 Å.", "Started from a learned potential's guess instead, DFT relaxes the crystal into another form, which isn't clearly lower.", "Occupations of the d shells' natural orbitals, out of 1 for each spin, with U = 3 eV on W: W, majority 0.98, 0.47, 0.41, 0.35, 0.32 and minority 0.44, 0.40, 0.30, 0.27, 0.21.", "The electrons with a U may settle in several states, and this is the lowest that a search found in this cell.", "The gap in r²SCAN+U+rVV10 may be too narrow, but a U on Mo or W can also open a gap in a crystal that is really a metal."]}, "run_times": {"relaxation_and_ground_state": ["The learned potential PET-MAD, first guess at the structure, which DFT may not use (8 atoms): 15 s on 4 vCPUs (AMD EPYC).", "r²SCAN+U+rVV10 single point, 14 runs (8 atoms): from 8 s (48 k-points, light settings) to 22 s (4×4×4 k-mesh, spin-polarised, light settings) on 4 vCPUs, summing to 3.4 min.", "r²SCAN+U+rVV10 single point, 21 runs (spin-polarised, light settings): from 5 s to 20 s (both of those: 16 atoms, 24 k-points) on 16 vCPUs, summing to 3.3 min.", "r²SCAN+U+rVV10 search for the lowest filling of the orbitals, 4 runs (spin-polarised, light settings): from 47 s (16 atoms, 12 k-points) to 2.8 min (8 atoms, 3×3×3 k-mesh) on 4 vCPUs (Intel Xeon), summing to 6.8 min.", "r²SCAN+U+rVV10 relaxation, 12 runs (spin-polarised): from 7 s (8 atoms, 48 k-points, 2 steps) to 64 s (16 atoms, 108 k-points, 2 steps) on 16 vCPUs, summing to 5.3 min.", "r²SCAN+U+rVV10 single point with band energies, 3 runs (16 atoms, spin-polarised): from 10 s (18 k-points, bands at 14 k-points) to 37 s (108 k-points, bands at 117 k-points) on 16 vCPUs (Intel Xeon), summing to 76 s.", "r²SCAN+U+rVV10+SOC single point with band energies (16 atoms, 18 k-points, bands at 14 k-points): 35 s on 16 vCPUs (Intel Xeon).", "Together these used 3.5 vCPU-hours."]}}